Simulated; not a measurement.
{"formula": "TaOsSb", "space_group": "F-43m", "property": "relaxed structure and formation energy", "method": {"name": "r²SCAN", "program": "dft", "known_error": "On compounds other than oxides and halides in our tests, it missed measured formation enthalpies by 0.06 eV per atom and volumes by 1.6% on average. Its competing phases and elements may have used any of our builds. Put on one zero, their energies agreed within 0.13 meV per atom in nine of ten, but about one magnetic run in fifty ended in another state."}, "notes": ["A learned potential took the relaxation's first steps, and DFT finished it. No distortion of lower symmetry was looked for, except any that an order of spins or orbitals brings, so the crystal may be unstable against one.", "The values with spin–orbit coupling rest on a further run, with no atom moved. All the others leave it out.", "The hull is built from a list of measured and predicted phases of these elements, in the same method. Most of those were relaxed by a learned potential and then loosely by DFT, which in a few left the potential's cell as it was.", "In our tests the cohesive energies of 22 transition metals missed by 0.4 eV per atom on average, and a compound carries its elements' errors in proportion.", "The formation energy is relative to bcc Ta, hcp Os and rhombohedral Sb.", "Our list of phases has no other structure of this formula, so none was compared."], "caution": "Some of these results are doubtful; see the notes after them.", "structure": {"cell": {"a": 6.193}, "sites": [["Ta", "4a", 0, 0, 0], ["Os", "4c", 0.25, 0.25, 0.25], ["Sb", "4b", 0.5, 0.5, 0.5]], "relaxed_in": "r²SCAN", "before_relaxation": {"source": "a calculated one from the Alexandria database", "space_group": "F-43m", "cell": {"a": 6.225}, "sites": [["Ta", "4a", 0, 0, 0], ["Os", "4c", 0.25, 0.25, 0.25], ["Sb", "4b", 0.5, 0.5, 0.5]]}}, "values": {"formation_energy_eV_per_atom": -0.344, "energy_above_hull_meV_per_atom": 0, "cohesive_energy_eV_per_atom": 6.55, "band_gap_eV": 0.79, "gap_is_direct": false, "least_direct_gap_eV": 2.02, "density_g_per_cm3": 13.78, "volume_Å3_per_atom": 19.8, "magnetic_order": "none", "formation_energy_with_spin_orbit_eV_per_atom": -0.338, "band_gap_with_spin_orbit_eV": 0.72, "least_direct_gap_with_spin_orbit_eV": 1.8, "dimensions_of_bonding": 3, "is_polar": false, "nearest_neighbours_Å": {"Os–Sb": 2.68, "Ta–Os": 2.68}, "neighbours": {"Ta": "4 Os at 2.68 Å and 6 Sb at 3.10 Å", "Os": "4 Ta at 2.68 Å and 4 Sb at 2.68 Å", "Sb": "4 Os at 2.68 Å and 6 Ta at 3.10 Å"}, "lowest_mixture_of_other_formulas": [{"formula": "TaOs", "space_group": "C2/m", "share_of_atoms": 0.667, "formation_energy_eV_per_atom": -0.389, "structure_is_from": "our own calculations"}, {"formula": "Sb", "share_of_atoms": 0.333}], "energy_above_that_mixture_meV_per_atom": -85}, "notes_on_the_results": {"notes": ["The relaxed crystal is itself among the listed phases, one built by analogy with a form of TaRuSb.", "No moments survive from a start with parallel spins.", "The band gap is indirect, from L to X. The least direct gap lies at L.", "Without spin–orbit coupling, a narrow gap in r²SCAN of a compound of Sb, Te, Hg or Tl can be too wide as well as too narrow."]}, "run_times": {"relaxation_and_ground_state": ["The learned potential PET-MAD, first guess at the structure, which DFT may not use (3 atoms): 12 s on 4 vCPUs (Intel Xeon).", "r²SCAN single point, 3 runs (3 atoms): from 4 s (9×9×9 k-mesh) to 6 s (6×6×6 k-mesh, spin-polarised) on 4 vCPUs (AMD EPYC), summing to 14 s.", "r²SCAN relaxation (3 atoms, 7×7×7 k-mesh, 3 steps): 5 s on 4 vCPUs (AMD EPYC).", "r²SCAN single point with band energies, 2 runs (3 atoms, 7×7×7 k-mesh): 4 s (bands at 6 k-points) and 6 s (bands at 74 k-points) on 4 vCPUs (AMD EPYC).", "r²SCAN+SOC single point with band energies (3 atoms, 6×6×6 k-mesh, bands at 9 k-points): 5 s on 4 vCPUs (AMD EPYC).", "Together these used 3.1 vCPU-minutes."]}}